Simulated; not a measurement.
{"formula": "Ni3Ge", "space_group": "Pm-3m", "property": "orbital make-up of the electronic states", "method": {"name": "r²SCAN, with Löwdin's projections of the states", "program": "our DFT code", "known_error": "In our tests on 61 crystals, our DFT code and VASP agreed within 0.05 eV on a centre and 1 point on a share nine times in ten, but another choice of orbitals often changes a share by 10 to 60% of itself, and typically moves a centre by 0.1 eV, or by 0.3 for an early metal's d and 0.7 for a metal's p."}, "notes": ["Our DFT code projects the states on free atoms' orbitals, made orthogonal by Löwdin's method, and our own script averages over energy, so counts and shares are approximate.", "A shell's centre is the mean energy of the middle 80% of its filled states, over all its element's atoms, and its marks are the means around their 10% and 90% points. Its count includes its share of the bonds, so a formally empty shell has one too.", "Energies are from the Fermi level, and states are counted down to −12 eV, or −17 for Ge 4s and Ge 4p. A shell may have gaps between its marks, so its centre is a mean and needn't be a level. Weight in a distant band can pull a mark far out, and the centre too.", "Densities of states are of both spins, and are converged to about 5%, except beside narrow peaks and in dips. Those at the Fermi level are averaged over about 0.1 eV, so beside a steep edge they take in its tail.", "The rest of the states lies in shells that aren't named, such as most elements' outer s, or in no orbital, as between the atoms. Most metals' empty p shells aren't projected on, so their neighbours' counts and shares take in part of that weight."], "caution": "The crystal's structure or ground state is in some doubt; see the notes after the results.", "values": {"filled_shells": {"Ni 3d": {"electrons_per_atom": 8.9, "centre_eV": -2.0, "lower_mark_eV": -4.0, "upper_mark_eV": -0.6}, "Ge 4s": {"electrons_per_atom": 1.5, "centre_eV": -9.83, "lower_mark_eV": -11.8, "upper_mark_eV": -3.3}, "Ge 4p": {"electrons_per_atom": 3.0, "centre_eV": -4.99, "lower_mark_eV": -7.4, "upper_mark_eV": -2.4}}, "states_at_the_fermi_level_per_eV_per_atom": 0.53, "mean_states_per_eV_per_atom_in_ranges_from_the_fermi_level": {"−1.5 to 0 eV": 2.04, "−0.3 to 0 eV": 0.92, "0 to 0.3 eV": 0.27, "0 to 1.5 eV": 0.45}, "shares_at_the_fermi_level_percent": {"Ni 3d": 96, "Ge 4p": 3, "the rest": 1}, "states_at_the_fermi_level_per_eV_per_atom_of_its_element": {"Ni 3d": 0.68, "Ge 4s": 0.0, "Ge 4p": 0.059}}, "structure": {"cell": {"a": 3.533}, "sites": [["Ni", "3c", 0, 0.5, 0.5], ["Ge", "1a", 0, 0, 0]], "relaxed_in": "r²SCAN", "starting_structure": "a calculated one from the Materials Project"}, "ground_state": {"method": "r²SCAN", "program": "our DFT code", "energy_above_hull_meV_per_atom": 0, "magnetic_order": "none"}, "notes_on_the_results": {"notes": ["Within 1.5 eV of the Fermi level the density of states, per eV and atom and averaged over about 0.1 eV, is highest (3.57) at −1.20 eV. It stays above half of that from −1.58 to −0.68 eV. Within 1.5 eV of the Fermi level it is lowest (0.22) at +0.20 eV.", "The remaining notes are on the crystal's structure and ground state.", "Learned potentials relaxed some other structures of this formula and put them higher, and DFT didn't calculate them, so one may still be lower."]}, "run_times": {"this_property": ["Our DFT code, r²SCAN single point with density of states (4 atoms, 10×10×10 k-mesh, 19×19×19 k-mesh for the density of states, spin-polarised): 40 s on 4 vCPUs (Intel Xeon)."]}}